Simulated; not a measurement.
{"formula": "Sc3Al", "space_group": "P6_3/mmc", "property": "pair of antisites", "of": {"defect": "Al and Sc on each other's sites", "charge": 0}, "method": {"name": "r²SCAN supercell, relaxed in a fixed cell", "program": "dft", "known_error": "It wasn't checked against measurement; in our tests larger cells changed it by up to 0.52 eV, and may change it by more where the two atoms aren't neighbours or leave their sites."}, "notes": ["Two nearby atoms of unlike elements, from among Al and Sc, were exchanged in a ferromagnetic supercell of 48 atoms that repeats every 10.2 Å, and all atoms were relaxed in the fixed cell.", "The remaining notes are on the crystal's structure and ground state.", "r²SCAN can give a metal moments that are too large, or that the real one lacks, and can choose the wrong order."], "caution": "The crystal's structure or ground state is in some doubt; see the notes after the results.", "values": {"energy_to_exchange_two_nearby_atoms_eV": 1.49}, "structure": {"cell": {"a": 6.301, "c": 5.075}, "sites": [["Sc", "6h", 0.8287, 0.6574, 0.25], ["Al", "2c", "1/3", "2/3", 0.25]], "relaxed_in": "r²SCAN", "starting_structure": "a calculated one from the Materials Project"}, "ground_state": {"method": "r²SCAN", "program": "dft", "energy_above_hull_meV_per_atom": 0, "magnetic_order": "ferromagnetic"}, "notes_on_the_results": {"notes": ["The cheapest pair is Al–Sc (3.09 Å), whose exchange takes 1.49 eV.", "The mean distance to the atoms that were nearest to each site goes from 3.12 to 3.15 Å with Sc on Al's site (11 Sc and 1 Al, which end at 3.05 to 3.25 Å) and from 3.14 to 3.10 Å with Al on Sc's site (9 Sc and 3 Al).", "The exchanged atoms' moments: Sc +0.3 μB, against +0.4 on its own site. Each is counted in a sphere whose size follows the atom's shortest bond, so part of a change can come from that. It changes the crystal's net moment by −3.11 μB.", "A learned potential (PET-OMat) gave DFT its first guesses, and found no other low minimum by pushing the atoms around this pair, leaving aside any in which it goes back. Also relaxed: Al–Sc (3.15 Å), 0.17 eV higher. That comparison is only on the relaxation's coarser k-points.", "The remaining notes are on the crystal's structure and ground state.", "Learned potentials relaxed some other structures of this formula and put them higher, and DFT didn't calculate them, so one may still be lower."]}, "run_times": {"this_property": ["The learned potential PET-OMat, relaxations of a supercell with an antisite pair (48 atoms, 2 defect positions): 26 s on 16 vCPUs (AMD EPYC).", "r²SCAN relaxation in a fixed cell, 3 runs (48 atoms, 3×3×3 k-mesh, spin-polarised): from 2.5 min to 5.3 min (both of those: 4 steps) on 16 vCPUs, summing to 10 min.", "r²SCAN single point, 5 runs (48 atoms, spin-polarised): from 2.8 min (3×3×3 k-mesh) to 14 min (162 k-points) on 16 vCPUs (Intel Xeon), summing to 29 min.", "r²SCAN single point, 2 runs (8 atoms, spin-polarised): 10 s (162 k-points) and 17 s (972 k-points) on 4 vCPUs.", "Together these used 11 vCPU-hours.", "Its runs, timed or not, include those on the perfect crystal."]}}